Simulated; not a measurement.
{"formula": "Fr2SiSb2", "space_group": "Ibam", "property": "electric field gradients and quadrupole couplings", "method": {"name": "r²SCAN+rVV10", "program": "dft", "known_error": "In our tests on 74 crystals, 83 quadrupole couplings of various elements lay typically 10% from the measured ones, and within 25% four times in five, though small ones can be far off."}, "notes": ["The gradients are for atoms at rest. Vzz is the tensor's principal value of largest size. A coupling is the size of eQVzz/h, for the isotope's tabulated quadrupole moment Q (Stone, IAEA, INDC(NDS)-0833, 2021).", "Spin–orbit coupling is left out, which can move the gradients at and beside Sb. In our tests it moved some heavy elements' by next to nothing, and Bi's in Bi₂Se₃ by over half.", "We haven't compared a gradient at Fr with measurement, so the known error doesn't cover it.", "The remaining notes are on the crystal's structure and ground state.", "Nearly all the compounds of Fr from which the hull is built are copies of like elements' compounds, so a missing competing phase is likelier than usual.", "Without spin–orbit coupling, a narrow gap in r²SCAN+rVV10 of a compound of Sb, Te, Hg or Tl can be too wide as well as too narrow."], "caution": "Some of these results are doubtful; see the notes after them.", "structure": {"cell": {"a": 8.031, "b": 15.446, "c": 7.04}, "sites": [["Fr", "8j", 0.1648, 0.3567, 0], ["Si", "4a", 0, 0, 0.25], ["Sb", "8j", 0.1555, 0.0951, 0]], "relaxed_in": "r²SCAN+rVV10", "starting_structure": "a guess, made by putting other elements into another crystal's structure, with its cell estimated from like compounds, by learned potentials and a fit to DFT's volumes"}, "values": {"sites": {"Fr": {"Vzz_1e21_V_per_m2": 16.0, "asymmetry": 0.61}, "Si": {"Vzz_1e21_V_per_m2": -0.45, "asymmetry": 0.86}, "Sb": {"Vzz_1e21_V_per_m2": -31.4, "asymmetry": 0.84, "Vzz_axis": "at 86° to its shortest bond (to Si)", "isotope": "121Sb", "quadrupole_coupling_size_MHz": 413, "highest_NQR_line_MHz": 112}}}, "ground_state": {"method": "r²SCAN+rVV10", "program": "dft", "energy_above_hull_meV_per_atom": 39, "magnetic_order": "none"}, "notes_on_the_results": {"notes": ["By Löwdin's projections, Sb's p orbital along the axis of Vzz holds 1.67 electrons, and the two across it 1.13 each on average. These counts move charge from anions to cations, so they compare only between sites with like neighbours, and to about 0.03 electron. In our tests such counts followed large changes of a gradient, but not always those of about 10%.", "Where the asymmetry is near 1, Vzz's sign and axis say little."]}, "run_times": {"this_property": ["r²SCAN+rVV10 single point with electric field gradients (10 atoms, 96 k-points): 56 s on 4 vCPUs (Intel Xeon).", "r²SCAN+rVV10 single point (10 atoms, 96 k-points): 79 s on 4 vCPUs (Intel Xeon).", "Together these used 9.0 vCPU-minutes."]}}